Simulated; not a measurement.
{"formula": "Ca2Mg(PO4)2·2H2O", "space_group": "P-1", "property": "large polarons", "method": {"name": "r²SCAN, by Fröhlich's model and Feynman's solution of it, from the band masses, the Born charges and the vibrations at Γ", "program": "dft", "known_error": "In our tests on six simple semiconductors and halides, the electrons' coupling lay within 20% of the value that follows from measurements in five (listed by Devreese, arXiv:cond-mat/0004497) and was half of it in CuCl (whose measured phonon we took from memory), and holes, edges of d or f bands and compounds of Pb, Bi or Po weren't tested."}, "notes": ["Masses are in electron masses, at the polar phonons' energy from each band edge, and α is the Fröhlich coupling. The model leaves out short-range forces, which can trap a carrier whatever its α.", "Here k is in the reciprocal vectors of the cell that is given.", "The remaining notes are on the crystal's structure and ground state.", "The gap in r²SCAN is typically 20 to 30% too narrow, by our tests."], "caution": "Some of these results are doubtful; see the notes after them.", "values": {"electron_frohlich_coupling": 2.5, "electron_polaron_binding_meV": 186, "electron_polaron_mass_m_e": 0.81, "hole_frohlich_coupling": 6.62, "hole_polaron_binding_meV": null, "hole_polaron_mass_m_e": null, "mean_longitudinal_polar_phonon_meV": 72}, "structure": {"cell": {"a": 5.438, "b": 5.718, "c": 6.779, "alpha": 107.44, "beta": 97.22, "gamma": 108.65}, "sites": [["Ca", "2i", 0.3479, 0.6987, 0.2391], ["Mg", "1a", 0, 0, 0], ["H", "2i", 0.0803, 0.1698, 0.6831], ["H", "2i", 0.1457, 0.1231, 0.3974], ["P", "2i", 0.3359, 0.6658, 0.7559], ["O", "2i", 0.0686, 0.9497, 0.2779], ["O", "2i", 0.1063, 0.666, 0.8719], ["O", "2i", 0.2799, 0.3769, 0.6144], ["O", "2i", 0.3655, 0.8425, 0.6244], ["O", "2i", 0.4038, 0.2543, 0.0713]], "relaxed_in": "r²SCAN", "starting_structure": "a measured one from the Crystallography Open Database"}, "ground_state": {"method": "r²SCAN", "program": "dft", "energy_above_hull_meV_per_atom": 0, "magnetic_order": "none"}, "notes_on_the_results": {"notes": ["ε∞ is 2.72 and ε₀ is 8.11, and 1/ε∞ − 1/ε₀, as a mean over directions, is 0.243. The longitudinal polar modes that screen most lie between 33 and 143 meV. One mean stands for them only roughly.", "Electrons, at Γ: the conductivity mass is 0.49, and α uses ⟨√m⟩² = 0.49. Summed over the polar modes, α is 2.50, and with a mean phonon of 72 meV the length √(ħ/2mω) is 10.4 Å. The polaron is bound by 186 meV, and its mass is 0.81.", "Holes, at the zone-boundary point k = (0, 0.5, −0.5): the conductivity mass is 3.3, and α uses ⟨√m⟩² = 3.5. Summed over the polar modes, α is 6.62, and with a mean phonon of 72 meV the length √(ħ/2mω) is 3.9 Å. The polaron is bound by 544 meV, and its mass is 50. The polaron's binding and mass count as no value, since so strongly coupled a carrier may well trap itself and hop, which a large polaron's model doesn't describe."]}, "run_times": {"this_property": ["r²SCAN DFPT Γ-point phonons, permittivity and Born charges with their ground state (19 atoms, 60 k-points, further k-points of its own for the field's response): 32 s on 16 vCPUs (AMD EPYC).", "r²SCAN single point with band energies, 2 runs (19 atoms, 60 k-points, bands at 189 k-points): 9 to 10 s each on 16 vCPUs (AMD EPYC).", "r²SCAN single point with band energies, 3 runs (19 atoms, 60 k-points): from 9 s (bands at 1 k-point) to 14 s (bands at 15 k-points) on 4 vCPUs (AMD EPYC), summing to 33 s.", "Together these used 16 vCPU-minutes."]}}